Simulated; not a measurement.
{"formula": "Hg3Te2IBr", "space_group": "C2/m", "property": "spin–orbit splittings at the band edges", "method": {"name": "r²SCAN with spin–orbit coupling", "program": "dft", "known_error": "In our tests on 11 semiconductors with no atom heavier than tellurium, r²SCAN's split-off energies were typically 5% under the measured ones (in Carrier and Wei, arXiv:cond-mat/0403409), while its gaps are usually too narrow, and its spin splittings have had only one test against measurement (Sakano et al., arXiv:1205.3005)."}, "notes": ["The bands, and so the gap, were made self-consistent with spin–orbit coupling, with no atom moved.", "The crystal has an inversion, which with time reversal keeps every level twofold, so no band's spins are split.", "Coordinates of k are in the reciprocal axes of the conventional cell.", "The remaining notes are on the crystal's structure and ground state.", "The gap in r²SCAN+rVV10 is typically 20 to 30% too narrow, by our tests.", "With spin–orbit coupling a gap in r²SCAN+rVV10 is usually too narrow, so it needn't be nearer the real one than the gap without."], "caution": "The crystal's structure or ground state is in some doubt; see the notes after the results.", "structure": {"cell": {"a": 18.485, "b": 9.467, "c": 10.607, "beta": 90.1}, "sites": [["Hg", "4e", 0.25, 0.25, 0], ["Hg", "4g", 0, 0.2265, 0], ["Hg", "4i", 0.227, 0, 0.2905], ["Hg", "4i", 0.4783, 0, 0.7239], ["Hg", "8j", 0.1247, 0.2097, 0.7082], ["Te", "8j", 0.0203, 0.2156, 0.2524], ["Te", "8j", 0.2305, 0.2813, 0.2513], ["I", "4i", 0.3768, 0, 0.4721], ["I", "4i", 0.3803, 0, 0.0323], ["Br", "4i", 0.1246, 0, 0.5056], ["Br", "4i", 0.1308, 0, 0.9786]], "relaxed_in": "r²SCAN+rVV10", "starting_structure": "a calculated one from the Materials Project"}, "values": {"r²SCAN_gap_without_the_coupling_eV": 1.5, "r²SCAN_gap_with_the_coupling_eV": 1.37, "valence_top_at": "zone-boundary point k = (1, 0, 0)", "conduction_bottom_at": "Γ", "valence_spin_splitting_meV": 0, "valence_spin_splitting_coefficient_α_eV_Å": 0, "conduction_spin_splitting_meV": 0, "conduction_spin_splitting_coefficient_α_eV_Å": 0}, "ground_state": {"method": "r²SCAN+rVV10", "program": "dft", "energy_above_hull_meV_per_atom": 3, "magnetic_order": "none"}, "notes_on_the_results": {"notes": ["Without the coupling, neither edge is a threefold level that lies clear of the other bands, so no split-off energy is given.", "The remaining notes are on the crystal's structure and ground state.", "The crystal's relaxation began in space group C2 with 28 atoms in the primitive cell, and ended within 0.03 Å of the higher symmetry of space group C2/m.", "The ground state's band edges weren't searched for again with spin–orbit coupling, so its gap with that may be too wide."]}, "run_times": {"this_property": ["r²SCAN single point (28 atoms, 18 k-points): 1.7 min on 4 vCPUs (Intel Xeon).", "r²SCAN single point (28 atoms, 48 k-points): 58 s on 16 vCPUs (Intel Xeon).", "r²SCAN single point with band energies, 3 runs (28 atoms, 18 k-points): from 36 s (bands at 11 k-points) to 1.7 min (bands at 42 k-points) on 16 vCPUs, summing to 2.9 min.", "r²SCAN+SOC single point with band energies (28 atoms, 18 k-points, with a search for the band edges over many further k-points): 2.2 min on 16 vCPUs (Intel Xeon).", "Together these used 1.7 vCPU-hours."]}}